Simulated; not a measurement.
{"formula": "ZnMnZrS4", "space_group": "Imma", "property": "electric field gradients and quadrupole couplings", "method": {"name": "r²SCAN", "program": "dft", "known_error": "In our tests on 74 crystals, none a known magnet or with a U, 83 quadrupole couplings lay typically 10% from the measured ones, but small ones can be far off, and in four salts with nearly degenerate d orbitals Fe's Mössbauer splittings were mostly 1.6 to 3 times too large."}, "notes": ["The gradients are for atoms at rest. Vzz is the tensor's principal value of largest size. A coupling is the size of eQVzz/h, for the isotope's tabulated quadrupole moment Q (Stone, IAEA, INDC(NDS)-0833, 2021). A site's number counts its element's sites in the structure's order.", "The gradients are those of the magnetic state, whose order, uneven filling of the orbitals or slight distortion can give a site a gradient or an asymmetry that the structure's symmetry forbids. Where it makes a site's atoms differ, the largest is given. An NQR line leaves out the hyperfine field of that order, which would split it.", "The remaining notes are on the crystal's structure and ground state.", "r²SCAN can give a metal moments that are too large, or that the real one lacks, and can choose the wrong order."], "caution": "Some of these results are doubtful; see the notes after them.", "values": {"sites": {"Zn": {"Vzz_1e21_V_per_m2": -2.73, "asymmetry": 0.79, "isotope": "67Zn", "quadrupole_coupling_size_MHz": 8.05, "highest_NQR_line_MHz": 2.2}, "Mn": {"Vzz_1e21_V_per_m2": 2.33, "asymmetry": 0.24, "Vzz_axis": "along c (towards a neighbouring S)", "isotope": "55Mn", "quadrupole_coupling_size_MHz": 18.6, "highest_NQR_line_MHz": 5.52}, "Zr": {"Vzz_1e21_V_per_m2": -2.94, "asymmetry": 0.88, "isotope": "91Zr", "quadrupole_coupling_size_MHz": 12.5, "highest_NQR_line_MHz": 3.38}, "S1": {"Vzz_1e21_V_per_m2": 5.53, "asymmetry": 0.32, "isotope": "33S", "quadrupole_coupling_size_MHz": 9.28, "highest_NQR_line_MHz": 4.72}, "S2": {"Vzz_1e21_V_per_m2": 4.7, "asymmetry": 0.0, "isotope": "33S", "quadrupole_coupling_size_MHz": 7.88, "highest_NQR_line_MHz": 3.94}}}, "structure": {"cell": {"a": 7.314, "b": 7.418, "c": 10.545}, "sites": [["Zn", "4e", 0, 0.25, 0.6413], ["Mn", "4c", 0.25, 0.25, 0.25], ["Zr", "4a", 0, 0, 0], ["S", "8h", 0, 0.0142, 0.2421], ["S", "8i", 0.2444, 0.25, 0.0001]], "relaxed_in": "r²SCAN", "starting_structure": "a calculated one from the Alexandria database"}, "ground_state": {"method": "r²SCAN", "program": "dft", "energy_above_hull_meV_per_atom": 52, "magnetic_order": "antiferromagnetic"}, "notes_on_the_results": {"notes": ["By Löwdin's projections, Mn's d orbitals hold 5.34 electrons, and dxy + dx²−y² − (dxz + dyz)/2 − dz² is 0.00, with z along the axis of Vzz. These counts move charge from anions to cations, so they compare only between sites with like neighbours, and to about 0.03 electron. A positive imbalance makes Vzz more positive, but uneven p orbitals, which aren't counted, often outweigh it.", "At Zn, Zr, S1 and S2, a coarser mesh of k-points may change the gradient by up to a quarter, or by 0.04 × 10²¹ V/m² where it is small.", "Where the asymmetry is near 1, Vzz's sign and axis say little.", "The remaining notes are on the crystal's structure and ground state.", "The ground state's bands, in r²SCAN, touch or overlap only slightly, and that functional can close a real gap."]}, "run_times": {"this_property": ["r²SCAN single point with electric field gradients, 2 runs (28 atoms, spin-polarised): 30 s (96 k-points) and 40 s (200 k-points) on 16 vCPUs (AMD EPYC).", "r²SCAN single point (28 atoms, 150 k-points, spin-polarised): 49 s on 16 vCPUs (AMD EPYC).", "Together these used 32 vCPU-minutes."]}}